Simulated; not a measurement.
{"material": "amorphous HfO₂", "defect": "Nb in place of Hf", "method": "These results are calculated by density functional theory, in the hybrid HSE06 unless a key names another functional. The film is modelled by 6 periodic cells, with no surface, which were chosen from 12 for a low energy and a wide gap. First the learned potential PET-MAD-S 1.6 quenched them from the melt at about 70 K/ps, with springs to keep hot anions from pairing. r²SCAN then aged each by keeping whichever of over 100 local disturbances lowered it, and r²SCAN+rVV10 relaxed it to zero stress. Plain r²SCAN then relaxed its atoms once more. Each site is a random Hf atom of a cell. The film only relaxes about the defect, and isn't melted or annealed with it, so an impurity that was there during growth may be bonded otherwise. Our plane-wave PAW DFT code relaxed each charge at fixed volume and spin, first in r²SCAN (500 eV) from distorted starts and from the neighbouring charges' structures, and then in HSE06 (450 eV) from the best of those, at Γ. Spin–orbit coupling and zero-point motion are left out. Charged cells have Kumagai and Oba's correction, and vertical levels that of Gake et al., both in our own code, with the film's dielectric constants from perturbation theory in r²SCAN, at Γ in one to three of its cells.", "known_error": "In our tests, mostly on vacancies, H and main-group guests in oxides and nitrides, a site's thermodynamic level in HSE06 moved by 0.05 eV in VASP at the same structures (root mean square), by 0.2 in a cell four times as large, and by 0.2 with 60% more starts, which moved a mean of six sites by 0.1. Most hardly moved, and a few by 1 eV or more. Those starts moved HSE06's vertical levels by 0.4 eV, and formation energies in both HSE06 and r²SCAN by 0.2, apart from two sites in Si₃N₄. Where we compared them, HSE06's gaps of such cells lay from about 1.5 eV under measured ones (SiO₂ and AlN) to about 1 over (Nb₂O₅), so whether a level near an edge is in a real film's gap isn't settled.", "check_against_measurements": "In HSE06, eleven vertical levels in amorphous oxides were 0.9 eV from measured absorption, photoemission and detrapping energies (root mean square), which misses our bar of 0.6, though an absorption also has the attraction that these leave out. The error in a change was 1.2 eV, against 2.1 for predicting none. HSE06's thermodynamic levels in two silicate glasses failed against redox potentials in melts: under 80% of pairs were in order, and changes were worse than predicting none. A melt compensates each charge and these cells don't, and the errors follow the defect's charge, by about 1 eV for each unit.", "definitions": "A level is the Fermi level at which two relaxed charges are equal in energy, whatever barrier lies between them. A vertical level keeps the atoms of its first charge, and has no attraction between electron and hole. Each method's edges are its own highest filled and lowest empty levels of the same cell with nothing added. They can be tail states, and they and the film's own traps can lie on the miscoordinated atoms that a fast quench leaves. U is the level at which a charge gains an electron less that at which it loses one. It is given only at sites where every carrier is on or beside the defect, and the spin on the Nb changes in both steps with no bond between anions made or broken, so its mean needn't be the difference of the mean levels. A carrier counts as spread if under about half of it lies in a sphere of 15 atoms' volume. So small a cell can't hold a shallow, hydrogen-like state. A state with no unpaired electron is spin-restricted. Each method has its own state of each charge, which is the lowest that it found, except that one with a spread carrier has to be 0.7 eV lower to count, and one with a carrier trapped elsewhere 0.5 eV. Charges that weren't tried can be lower, as the film itself can trap further carriers. A bond is any contact within 0.45 Å of the covalent radii's sum that no third atom bridges at over 80°. Formation energies have the Fermi level at the method's own valence edge, and exchange atoms with bcc Nb and hcp Hf. They leave out what the glass itself gained, where undoing the defect shows a gain. If the Nb held all the change, its formal valence would be the charge plus 4. An atom's spin or share is that in its Voronoi cell.", "charges_tried": ["+1", "0", "−1"], "site": "1 of 6", "place_angstrom": [6.33, 8.5, 3.11], "bonds_of_the_Hf_that_was_there_in_r2scan": "O at 2.07, O at 2.16, O at 2.17, O at 2.19, O at 2.22, O at 2.24, O at 2.27, O at 2.42 Å", "the_host_cells_atoms_by_number_of_bonds_in_r2scan": {"Hf": {"6": 14, "7": 14, "8": 8}, "O": {"2": 1, "3": 41, "4": 29, "5": 1}}, "structure_before_relaxing_made_from_the_r2scan_host": {"lattice_angstrom": [[10.566, 0.143, -0.157], [0.142, 10.863, -0.103], [-0.16, -0.101, 11.085]], "positions_angstrom": {"Hf1": [2.83, 9.88, 4.2], "Hf2": [1.1, 7.46, 5.82], "Hf3": [1.39, 3.92, 6.67], "Hf4": [3.85, 0.9, 6.82], "Hf5": [7.63, 8.93, 0.02], "Hf6": [0.51, 0.97, 2.54], "Hf7": [5.43, 5.91, 0.82], "Hf8": [6.88, 2.79, 9.57], "Hf9": [0.2, 3.37, 9.79], "Hf10": [7.76, 5.95, 9.0], "Hf11": [4.7, 8.28, 9.58], "Hf12": [6.27, 1.46, 5.02], "Hf13": [2.4, 4.17, 1.29], "Hf14": [4.3, 10.54, 1.34], "Hf15": [9.91, 8.02, 3.05], "Hf16": [9.15, 10.54, 5.29], "Hf17": [3.37, 2.3, 9.87], "Hf18": [4.66, 7.24, 6.59], "Hf19": [7.89, 0.35, 2.36], "Hf20": [9.37, 0.56, 10.02], "Hf21": [6.86, 10.21, 8.13], "Hf22": [10.09, 8.23, 8.78], "Hf23": [8.76, 3.55, 6.16], "Hf24": [0.06, 4.59, 3.46], "Hf25": [2.98, 2.38, 4.25], "Hf26": [1.3, 10.69, 7.79], "Hf27": [5.25, 2.62, 1.64], "Hf28": [8.43, 3.65, 1.19], "Hf29": [0.07, 6.25, 0.44], "Hf30": [7.87, 7.48, 5.91], "Hf31": [2.57, 5.91, 9.0], "Hf32": [5.49, 4.24, 6.86], "Hf33": [1.37, 9.25, 11.39], "Hf34": [6.95, 5.21, 3.91], "Hf35": [3.57, 5.76, 3.68], "O36": [3.37, 9.23, 10.92], "O37": [9.57, 8.49, 5.09], "O38": [4.22, 0.54, 4.81], "O39": [8.63, 4.25, 3.15], "O40": [2.27, 2.12, 6.36], "O41": [9.65, 5.28, 9.69], "O42": [1.65, 5.54, 2.61], "O43": [7.63, 1.1, 8.89], "O44": [7.4, 4.0, 7.93], "O45": [3.64, 5.94, 1.58], "O46": [0.39, 12.24, 8.94], "O47": [6.81, 3.52, 5.24], "O48": [5.11, 5.43, 5.17], "O49": [10.19, 3.73, 7.6], "O50": [8.99, 2.66, 10.37], "O51": [10.46, 3.65, 5.08], "O52": [4.62, 2.68, 5.79], "O53": [3.1, 7.26, 5.18], "O54": [4.35, 1.15, 11.2], "O55": [5.33, 8.9, 7.7], "O56": [0.48, 11.11, 0.58], "O57": [2.15, -0.59, 2.12], "O58": [1.9, 2.61, -0.04], "O59": [2.14, 3.74, 8.69], "O60": [1.23, 8.68, 4.12], "O61": [7.28, 10.46, 4.15], "O62": [7.04, 4.73, 10.56], "O63": [3.84, 1.41, 2.5], "O64": [6.16, 7.8, 1.01], "O65": [2.97, 0.69, 8.67], "O66": [1.38, 2.88, 2.81], "O67": [6.01, 9.84, 10.01], "O68": [10.43, 4.32, 0.96], "O69": [8.49, 10.78, 0.35], "O70": [8.93, 7.05, 7.67], "O71": [0.64, 8.7, 7.35], "O72": [0.51, 8.13, 1.46], "O73": [8.61, 9.6, 9.19], "O74": [5.5, 6.5, 3.01], "O75": [8.98, 7.48, 10.52], "O76": [10.68, 6.4, 4.44], "O77": [6.57, 1.85, 3.04], "O78": [4.28, 3.85, 0.23], "O79": [2.4, 4.37, 4.91], "O80": [1.57, 5.08, 10.73], "O81": [3.95, 5.31, 7.51], "O82": [3.97, 3.81, 2.96], "O83": [7.83, 7.12, 3.82], "O84": [8.25, 5.44, 5.61], "O85": [5.99, 8.08, 5.23], "O86": [9.84, 10.76, 3.3], "O87": [0.06, 11.17, 6.43], "O88": [6.11, -0.6, 1.78], "O89": [9.62, 6.34, 2.04], "O90": [6.39, 6.3, 7.3], "O91": [4.21, 6.37, 10.19], "O92": [3.28, 7.69, 8.19], "O93": [6.61, 7.43, 9.67], "O94": [6.91, 2.36, 0.45], "O95": [5.85, 0.65, 6.95], "O96": [9.22, 1.97, 2.02], "O97": [1.09, 7.4, 10.07], "O98": [8.2, 1.56, 5.74], "O99": [6.47, 4.42, 1.95], "O100": [8.0, 9.49, 6.66], "O101": [0.52, 9.84, 9.56], "O102": [8.29, 8.94, 2.13], "O103": [1.32, 5.94, 7.26], "O104": [1.69, 0.76, 4.18], "O105": [2.78, 10.13, 6.31], "O106": [4.37, 9.18, 3.05], "O107": [5.03, 2.86, 8.65], "Nb108": [6.33, 8.5, 3.11]}}, "gap_in_hse06_ev": 5.63, "gap_in_r2scan_ev": 4.49, "levels": [{"charges": "+1/0", "above_valence_edge_in_hse06_ev": 3.49, "below_conduction_edge_in_hse06_ev": 2.14, "above_valence_edge_in_r2scan_ev": 2.85}, {"charges": "0/−1", "above_valence_edge_in_hse06_ev": 4.84, "below_conduction_edge_in_hse06_ev": 0.8, "above_valence_edge_in_r2scan_ev": 4.08}], "vertical_levels": [{"from_charge": "+1", "to_charge": "0", "above_valence_edge_in_hse06_ev": 4.44, "below_conduction_edge_in_hse06_ev": 1.2}, {"from_charge": "0", "to_charge": "+1", "above_valence_edge_in_hse06_ev": 2.57, "below_conduction_edge_in_hse06_ev": 3.06}, {"from_charge": "−1", "to_charge": "0", "above_valence_edge_in_hse06_ev": 3.56, "below_conduction_edge_in_hse06_ev": 2.08}], "u_by_charge_in_hse06_ev": {"0": 1.35}, "states_in_hse06": [{"charge": "+1", "unpaired_electrons": 0, "lowest_of_the_charges_tried_at_fermi_levels": "below 3.49 eV", "formation_energy_in_r2scan_ev": 0.53, "correction_included_in_hse06_ev": -0.01, "bonds_of_the_added_Nb": "O at 1.96, O at 2.06, O at 2.07, O at 2.08, O at 2.14, O at 2.16, O at 2.21, O at 2.46 Å", "unpaired_electrons_tried_in_either_method": [0], "starts": {"HSE06": 1, "r²SCAN": 6}, "largest_force_ev_per_angstrom": 0.016, "relaxed_positions_of_atoms_that_moved_over_0.15_angstrom": {"O106": [4.51, 9.15, 3.11]}}, {"charge": "0", "unpaired_electrons": 1, "carriers": "on or beside the defect", "lowest_of_the_charges_tried_at_fermi_levels": "above 3.49 eV and below 4.84 eV", "formation_energy_in_r2scan_ev": 3.38, "bonds_of_the_added_Nb": "O at 2.11, O at 2.14, O at 2.14, O at 2.14, O at 2.18, O at 2.20, O at 2.21, O at 2.46 Å", "atoms_with_most_spin": [{"atom": "Nb108", "spin": 0.79}], "unpaired_electrons_tried_in_either_method": [1], "starts": {"HSE06": 1, "r²SCAN": 8}, "largest_force_ev_per_angstrom": 0.029}, {"charge": "−1", "unpaired_electrons": 2, "carriers": "on or beside the defect", "lowest_of_the_charges_tried_at_fermi_levels": "above 4.84 eV", "formation_energy_in_r2scan_ev": 7.47, "correction_included_in_hse06_ev": 0.19, "bonds_of_the_added_Nb": "O at 2.13, O at 2.13, O at 2.15, O at 2.24, O at 2.29, O at 2.30, O at 2.32 Å", "atoms_with_most_spin": [{"atom": "Nb108", "spin": 1.5}], "other_minima": [{"uncorrected_energy_over_this_in_hse06_ev": 0.33, "unpaired_electrons": 0}], "unpaired_electrons_tried_in_either_method": [0, 2], "starts": {"HSE06": 2, "r²SCAN": 10}, "largest_force_ev_per_angstrom": 0.041, "relaxed_positions_of_atoms_that_moved_over_0.15_angstrom": {"O64": [5.91, 7.83, 0.61], "O93": [6.74, 7.51, 9.5], "Nb108": [6.41, 8.61, 3.31]}}]}